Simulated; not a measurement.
{"property": "core-level binding energies and their shifts (XPS)", "surface": "Si(100)-(2×1), with one Cl on each dimer atom", "species": "CH2 (methylene), after a reaction on the surface. Its C is bonded to 2 Si of the surface. It has gone into one of the slab's bonds. Within the slab 1 Si–Si bond opened.", "structure_from": "r²SCAN+rVV10 in our DFT code relaxed it, after a search with a learned potential. That search was for the whole adsorbate and met this product on the way, so other products may lie lower, and the barrier to it wasn't calculated. In that functional it lies at -4.76 eV from the clean slab and the free adsorbate.", "series": ["Core levels of the products of the adsorption of CHx on Si(100)-(2×1), with one Cl on each dimer atom, changing the number of H", "Core levels of the products of the adsorption of CH2 on Si(100), changing how the surface is ended"], "slab": "The slab was cut from the bulk crystal, with 7 atomic layers and an H-capped back. The lowest 2 layers and their H are held. Here its cell has 56 Si, 18 H, 8 Cl and C in all, on 1.18 nm², which makes 0.85 of the added species per nm².", "definition": "A binding energy is the energy that takes one electron out of that atom's core shell, with the other electrons relaxed and the nuclei held, as in the main line of an X-ray photoelectron spectrum (XPS). It counts from the clean face's vacuum level, with the substrate's own lines held where they are on the clean face, as spectra are aligned in practice. A measured spectrum counts from the sample's Fermi level, and so lies several eV lower, so it's the distances between the lines here, the substrate's included, that compare with one. A shift is this line less the other, so that a positive one is a higher binding energy. Its initial-state part is the change in the depth of the shell's Kohn–Sham level without a hole, and its final-state part is the rest, which is negative where the hole is better screened. Satellites, multiplets and vibrations are left out.", "method": "Plane-wave PAW DFT in VASP 6.6.1, in r²SCAN, HSE06 and PBEsol, all on that one structure, with a cutoff of 450 eV, real-space projectors, Gaussian smearing of 0.05 eV, a shifted 2×2 mesh, and the Coulomb kernel cut off across the vacuum. The PAW files are Si_GW, H, Cl_GW and C. Each energy is the difference of two self-consistent total energies, with and without the hole (ΔSCF). The hole is spherical and has no spin, and the rest of the core is frozen. The runs have no spin. The electron leaves the slab. Our own classical correction turns the thin slab, with a hole in every cell, into a thick solid with one hole. It treats the hole as a charge in a layered dielectric (after Komsa and Pasquarello, Phys. Rev. Lett. 110, 095505, 2013), whose permittivity is the slab's own answer to a field in r²SCAN. With a hole the bands' fillings are held, with few or no empty bands, so VASP's warnings of too few bands and of their order are expected. The energy is minimised until a step gains under 3 meV, or for at most 16 steps (twice, if those still gain over 30), in PBEsol from the ground state's orbitals, and then in each other functional from the last one's. That aims at the state which grows out of the ground state, though where the hole pulls an empty level down, electrons can drift into it. HSE06 took one point of that mesh, plus r²SCAN's change from there to the whole mesh. Charges are Bader's, from critic2, and count the hole's own. They're only a rough guide to a shift, since a hole makes its atom's basin swell, and the border between two atoms of one element moves easily. So a species' gain of Bader electrons overstates what the hole draws from the slab, most of all where its atom is bonded to the surface. A bond here is a distance within about 0.4 Å of the sum of two covalent radii.", "scale": "The calculation gives only differences, so each functional is made to match one measured line of each element, which no shift depends on: C 1s at 290.84 eV in CH4 gas (as given by Wang and Chong, 2025); Si 2p3/2 at 107.1 eV in SiH4 gas (our estimate from the 107.3 eV that Ozaki et al., 2016 give for Si 2p, which we take for the doublet's centre).", "known_errors": "Our lab check was on bare and ended faces of Si, Ge, diamond and SiC, small organic molecules on Si and Ge, and bare III–V faces. r²SCAN missed 31 measured shifts between two lines of one element in one sample by 0.12 eV on average, or 25% of their mean size (HSE06 by 0.12 eV and PBEsol by 0.14 eV), and by 0.6 at most, and had the right sign in 24 of the 25 of 0.2 eV or more. It missed 6 distances between lines of unlike elements by 0.17 eV on average, or 0.06% (HSE06 by 0.16 eV and PBEsol by 0.24 eV), and by 0.3 at most. In a change of those from one species or surface to another it missed by 0.23 eV, or 25% of the changes' mean size. That met our own marks. On the molecules by which we chose the PAW files, r²SCAN's shifts differed on average from those of all-electron PySCF, whose whole core relaxes, by 0.05 eV for C (1%; 10 molecules; 0.03 eV in the final-state part alone) and 0.18 eV for Si (7%; 6 molecules; 0.11 eV in the final-state part alone). In tests on a few insulators and semiconductors, a line moved by 0.03 eV on average and 0.16 at most with the holes twice as far apart, at the same coverage (21 holes, in PBEsol); by 0.03 eV on average and 0.10 at most with a thicker slab (9 holes, in PBEsol); by 0.01 eV on average and 0.08 at most with a finer k-mesh (15 holes, in PBEsol); by 0.03 eV on average and 0.13 at most with a cutoff of 600 eV and exact projectors (9 holes, in r²SCAN). No shift of a surface species from a free molecule was checked against measurements, and such a one also has the error of the face's vacuum level. The lines are for this coverage, and include the field of the species in the other cells. In three PBEsol tests outside metals, a quarter of the coverage moved a line by 0.14 to 0.37 eV, or 14 to 27% of the species' change to the vacuum level. A line also depends on its structure: bonds 0.02 Å shorter moved one molecule's Hf 4f by 0.22 eV.", "substrate": {"about": "Its own lines are of a hole on one atom near the clean slab's middle, which is only 6 Å under its outermost atoms, moved by their initial-state shifts to the mean of that element's atoms there.", "binding_energy_eV": {"Si 2p3/2": {"r²SCAN": 104.93, "HSE06": 105.07, "PBEsol": 105.01}}, "standard_deviation_of_those_atoms'_levels_in_r²SCAN_eV": {"Si": 0.14}, "electronic_permittivity_in_the_slab's_middle_in_r²SCAN": 11.1, "change_of_the_vacuum_level_from_the_clean_face's_in_r²SCAN_eV": -0.14}, "lines": [{"line": "C 1s", "atom": "C1", "which_is": "C in CH2, bonded to 2 H, and to 2 Si of the surface", "atoms_like_it_with_itself": 1, "bond_lengths_ang": {"H": [1.1, 1.1], "surface Si": [1.86, 1.86]}, "height_over_the_clean_face's_outermost_heavy_atom_ang": -0.9, "binding_energy_eV": {"r²SCAN": 289.08, "HSE06": 289.16, "PBEsol": 289.12}, "shifts": [{"from": "free CH4's C bonded to 4 H", "eV": {"r²SCAN": -1.76, "HSE06": -1.68, "PBEsol": -1.72}, "initial-state_part_in_r²SCAN_eV": 1.59, "final-state_part_in_r²SCAN_eV": -3.35}], "in_r²SCAN": {"bader_charge_without_and_with_the_hole_e": [-1.33, -1.69], "species'_gain_of_bader_electrons_with_the_hole": 0.47, "correction_for_the_hole's_images_already_included_eV": 2.54}}, {"line": "Si 2p3/2", "atom": "Si2", "which_is": "surface Si bonded to Cl and 2 Si, and to C of the species", "atoms_like_it_with_itself": 2, "bond_lengths_ang": {"Cl": [2.05], "Si": [2.34, 2.34], "species C": [1.86]}, "height_over_the_clean_face's_outermost_heavy_atom_ang": -1.9, "binding_energy_eV": {"r²SCAN": 105.91, "HSE06": 106.03, "PBEsol": 105.88}, "shifts": [{"from": "the substrate's own line", "eV": {"r²SCAN": 0.98, "HSE06": 0.96, "PBEsol": 0.87}, "initial-state_part_in_r²SCAN_eV": 0.51, "final-state_part_in_r²SCAN_eV": 0.47}], "in_r²SCAN": {"bader_charge_without_and_with_the_hole_e": [1.44, 0.26], "correction_for_the_hole's_images_already_included_eV": 2.45}}], "agreement_of_the_functionals": {"shifts_whose_sign_they_agree_on": 2, "shifts_whose_sign_they_disagree_on": 0, "their_mean_span": "0.10 eV, or 7% of the shifts' mean size"}, "clean_face's_top_atoms'_binding_energies_in_r²SCAN_eV": ["Si bonded to Cl and 3 Si, 1.9 Å deep: 105.80", "Si bonded to 4 Si, 3.2 Å deep: 104.85"], "structure": {"about": "In Å, with z along the outward normal. The atoms with lines are numbered, and the rest of the species and the slab's nearest atoms follow.", "cell_ang": [[10.872, 0.0, 0.0], [0.0, 10.872, 0.0], [0.0, 0.0, 21.0]], "atoms": ["C1 0.00 0.00 0.00", "Si2 1.13 -1.13 -0.95", "H -0.62 -0.62 0.66", "H 0.62 0.62 0.65", "Si -1.14 1.13 -0.94", "Cl 2.19 -2.18 0.46", "Si -0.06 -2.66 -2.26", "Si 2.66 0.06 -2.26", "Cl -2.18 2.18 0.48", "Cl 1.32 4.00 0.93", "Cl 3.99 1.32 0.92", "Cl -1.32 -4.00 0.92", "Cl -4.00 -1.32 0.93", "Si 0.06 2.67 -2.26", "Si -2.67 -0.06 -2.26"]}, "run_times": ["the ground state of a slab in VASP, in PBEsol and then r²SCAN, with its answer to a field (83 atoms): 568 s on 16 vCPUs (AMD EPYC).", "the ground state of a slab in VASP, in PBEsol and then r²SCAN and then HSE06 (83 atoms): 702 s on 16 vCPUs (AMD EPYC).", "a core hole of a slab in VASP, in PBEsol and then r²SCAN, 2 runs (83 atoms): 241 to 260 s each on 16 vCPUs (AMD EPYC).", "a core hole of a slab in VASP, in PBEsol and then r²SCAN and then HSE06, 2 runs (83 atoms): 265 to 451 s each on 16 vCPUs (AMD EPYC)."]}